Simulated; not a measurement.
{"title": "PH₃(g) + CH₃* → PH₂* + CH₄(g), at a surface Ga atom on GaSb(110)", "sort": "exchange with a surface group", "process": "epitaxy on GaSb from the vapour, or its doping, pretreatment or contamination", "equation": "PH₃(g) + CH₃* → PH₂* + CH₄(g)", "surface": "GaSb(110): unreconstructed, and the face of cleavage rather than the usual one of growth. It is clean but for the reacting site. The site is two bonded surface atoms (Ga and Sb), of which the first bears CH₃ and the second H. The step takes place at the first of those two atoms. In the equation, * marks a group on the surface.", "molecules": ["phosphine"], "series": [{"series": "exchange with a surface group, as the crystal changes (reaction: PH₃(g) + CH₃* → PH₂* + CH₄(g); face: (110); cover of the other sites: none; other atom's group: H)", "what_changes": "the crystal", "here": "GaSb, at a surface Ga atom"}, {"series": "exchange with a surface group, as the reaction changes (crystal: GaSb; face: (110); cover of the other sites: none; other atom's group: H; at a surface Ga atom)", "what_changes": "the reaction", "here": "PH₃(g) + CH₃* → PH₂* + CH₄(g)"}], "method": {"slab": "The slab has 5 atomic layers, and was built at the bulk's r²SCAN+rVV10 lattice constants. Its lowest layer is held, as is the underside's ending of H. The top's reconstruction and cover were chosen, and weren't tested against others. For this record DFT relaxed all but the 24 held atoms of the slab's 77 (Ga₃₀Sb₃₀CH₁₆), in a periodic cell of 12.95 by 12.21 Å at 90° (1.58 nm²) that is 27.5 Å high.", "dft": "Plane-wave PAW DFT in our DFT code, with a cutoff of 510 eV (around which the plane waves fade out), a 2×2 mesh of k-points shifted from Γ by 0.5 and 0.5 of a step, Gaussian smearing of 0.02 eV and a dipole correction. Each gas is one molecule in a box, at the same cutoff. Structures were converged on r²SCAN+rVV10's own forces, to 0.03 eV/Å unless a doubt says otherwise, by our optimiser, in which a learned potential only chooses the next point. Each energy is then a single point with a search for lower electronic states, magnetic ones included. The values in HSE06-D3(BJ), rev-vdW-DF2, RPBE and ωB97M-V are such single points on r²SCAN+rVV10's structures, and not those methods' own minima or saddles. RPBE has no dispersion term, so can put a state that dispersion binds, as it does a large adsorbed molecule, far too high.", "search": "Paths were searched with the potential PET-MAD (PET-MAD-S 1.6, learned from r²SCAN without spin), with D3(BJ) added. From 1 choice of reacting atoms it relaxed 112 poses with the bonds half made, tried to climb from 16 of them to saddles, and drove the bonds from 10 other starts, and found 10 paths, repeats included. 3 of the lowest paths were then tried in DFT. The record gives one that runs downhill from the gas if there is one, and otherwise the lowest, preferring those without side reactions. Each saddle has a negative curvature in DFT, and was followed down on both sides. A lower path, or another reaction altogether, may exist. Any barrier between the gas and the path's start wasn't searched for in DFT.", "zero_point_terms": "They are harmonic, from the vibrations of 13 atoms at and around the reacting bonds, with all the others held. Each is for r²SCAN+rVV10's own states, and needn't suit a method whose value is between others.", "warnings": "The optimiser's points go through the program's interface for dynamics, which can warn of a trajectory's energy whenever the search jumps to an unrelated structure. A real change of electronic state at a given structure shows against its single point, and is then listed as a doubt."}, "known_errors": ["This sort of step hasn't been checked against measurements. Where 17 of our saddles' energies from the gas were set against experiments, mostly for small molecules on silicon and metals, r²SCAN+rVV10 was off by 0.38 eV on average (70% of their mean size), and too low in 16. On the same structures the error was 0.30 eV (55%) in rev-vdW-DF2, 0.28 eV (51%) in RPBE.", "In 94 random steps of this kind, a second search with two to four times the tries found a path more than 0.1 eV lower, or one with no barrier, in 6, where barriers averaged 1.0 eV. Six slower ones hadn't ended, and neither search can find a mechanism that wasn't among its routes.", "On our structures, mostly of non-metals, VASP's single points repeated 133 of r²SCAN+rVV10's barriers to 0.008 eV on average (1% of their mean size), and 159 reaction energies to 0.012 eV (1%). A finer k-mesh moved such values by under 0.01 eV on average (under 1%), and by 0.17 eV at most.", "Energies are electronic ones, extrapolated to no smearing, with no zero-point, thermal or entropy terms and no spin–orbit coupling. They hold for this slab and coverage, and the slab's size wasn't varied for this case."], "reacting_bonds": {"site_and_mechanism": "the molecule's H atom bonds to the surface group's C atom, and the rest of the molecule stays on the surface", "bonds_to_form": ["H79–C74"], "bonds_to_break": ["P78–H79", "Ga8–C74"], "pairs_that_the_search_drew_together": ["P78–Ga8"]}, "outcome": "One saddle was found on the path.", "values": [{"quantity": "barrier", "definition": "The energy of the saddle less that of the path's start.", "eV": {"r²SCAN+rVV10": 1.25, "HSE06-D3(BJ)": 1.3, "rev-vdW-DF2": 1.2, "RPBE": 1.3, "ωB97M-V": 1.5}, "agreement": "The slab's 4 methods with dispersion span 0.30 eV, or 24% of r²SCAN+rVV10's value.", "zero_point_term_to_add_eV": {"r²SCAN+rVV10": -0.09}}, {"quantity": "saddle's energy from the gas", "definition": "The energy of the saddle less that of the reactants apart. It's negative where the saddle lies below the gas's level.", "eV": {"r²SCAN+rVV10": 0.39, "HSE06-D3(BJ)": 0.27, "rev-vdW-DF2": 0.52, "RPBE": 1.1, "ωB97M-V": 0.65}, "agreement": "The slab's 4 methods with dispersion agree on the sign, and span 0.38 eV, or 97% of r²SCAN+rVV10's value. RPBE, without dispersion, has the same sign as r²SCAN+rVV10.", "zero_point_term_to_add_eV": {"r²SCAN+rVV10": -0.01}}, {"quantity": "reverse barrier", "definition": "The energy of the saddle less that of the path's end.", "eV": {"r²SCAN+rVV10": 1.35, "HSE06-D3(BJ)": 1.37, "rev-vdW-DF2": 1.43, "RPBE": 1.64, "ωB97M-V": 1.6}, "agreement": "The slab's 4 methods with dispersion span 0.25 eV, or 19% of r²SCAN+rVV10's value.", "zero_point_term_to_add_eV": {"r²SCAN+rVV10": -0.1}}, {"quantity": "adsorption energy", "definition": "The energy of the path's start less that of the reactants apart. It's negative where the gas binds, before it reacts. Only places near the reacting sites were searched.", "eV": {"r²SCAN+rVV10": -0.86, "HSE06-D3(BJ)": -1.03, "rev-vdW-DF2": -0.68, "RPBE": -0.2, "ωB97M-V": -0.86}, "agreement": "The slab's 4 methods with dispersion agree on the sign, and span 0.35 eV, or 41% of r²SCAN+rVV10's value. RPBE, without dispersion, has the same sign as r²SCAN+rVV10.", "zero_point_term_to_add_eV": {"r²SCAN+rVV10": 0.07}}, {"quantity": "reaction energy", "definition": "The energy of the products apart less that of the reactants apart. It's negative where the step releases energy. The surface after was relaxed from this path's end, and may not be in its lowest form.", "eV": {"r²SCAN+rVV10": -0.75, "HSE06-D3(BJ)": -0.84, "rev-vdW-DF2": -0.74, "RPBE": -0.69, "ωB97M-V": -0.69}, "agreement": "The slab's 4 methods with dispersion agree on the sign, and span 0.15 eV, or 20% of r²SCAN+rVV10's value. RPBE, without dispersion, has the same sign as r²SCAN+rVV10.", "zero_point_term_to_add_eV": {"r²SCAN+rVV10": 0.06}}, {"quantity": "reaction energy before anything leaves", "definition": "The energy of the path's end less that of the reactants apart.", "eV": {"r²SCAN+rVV10": -0.96, "HSE06-D3(BJ)": -1.1, "rev-vdW-DF2": -0.9, "RPBE": -0.54, "ωB97M-V": -0.96}, "agreement": "The slab's 4 methods with dispersion agree on the sign, and span 0.20 eV, or 21% of r²SCAN+rVV10's value. RPBE, without dispersion, has the same sign as r²SCAN+rVV10.", "zero_point_term_to_add_eV": {"r²SCAN+rVV10": 0.09}}, {"quantity": "desorption energy of what leaves", "definition": "The energy of the products apart less that of the path's end. It includes the surface's relaxation afterwards, and no barrier to it was searched for.", "eV": {"r²SCAN+rVV10": 0.21, "HSE06-D3(BJ)": 0.26, "rev-vdW-DF2": 0.16, "RPBE": -0.15, "ωB97M-V": 0.26}, "agreement": "The slab's 4 methods with dispersion agree on the sign, and span 0.10 eV, or 48% of r²SCAN+rVV10's value. RPBE, without dispersion, has the opposite sign to r²SCAN+rVV10.", "zero_point_term_to_add_eV": {"r²SCAN+rVV10": -0.03}}], "rate_constants": {"about": "log₁₀ of rates in s⁻¹ over one saddle at one site, by harmonic transition-state theory. Each takes its method's energies, and r²SCAN+rVV10's quantum vibrations of the atoms that the zero-point terms cover, with those under 50 cm⁻¹ raised to that. The spread is that of the methods with dispersion. It isn't the whole error, since tunnelling, other paths, anharmonic motion and the other atoms' entropy are left out. None is given where a barrier is too low for the theory, or from a molecule that the method binds by under 3kT. They haven't been checked against measurements, and aren't rates of growth or etching.", "tables": [{"of": "From the gas over the saddle. It's for a free site and an ideal gas at 1 Torr, and holds while adsorbed molecules mostly desorb again. None is given where they would mostly fill the site.", "rates": [{"celsius": 400, "log10_per_second": {"r²SCAN+rVV10": -1.5, "HSE06-D3(BJ)": -0.6, "rev-vdW-DF2": -2.5, "RPBE": -6.8, "ωB97M-V": -3.4}, "spread_in_decades": 2.8}, {"celsius": 550, "log10_per_second": {"r²SCAN+rVV10": -0.9, "HSE06-D3(BJ)": -0.1, "rev-vdW-DF2": -1.7, "RPBE": -5.2, "ωB97M-V": -2.5}, "spread_in_decades": 2.4}, {"celsius": 700, "log10_per_second": {"r²SCAN+rVV10": -0.4, "HSE06-D3(BJ)": 0.2, "rev-vdW-DF2": -1.1, "RPBE": -4.1, "ωB97M-V": -1.8}, "spread_in_decades": 2.0}]}, {"of": "From the path's start over the saddle. The molecule can desorb instead, so this doesn't rank gases by how readily they react.", "rates": [{"celsius": 400, "log10_per_second": {"r²SCAN+rVV10": 3.0, "HSE06-D3(BJ)": 2.6, "rev-vdW-DF2": 3.3, "RPBE": null, "ωB97M-V": 1.1}, "spread_in_decades": 2.2}, {"celsius": 550, "log10_per_second": {"r²SCAN+rVV10": 4.6, "HSE06-D3(BJ)": 4.3, "rev-vdW-DF2": 4.9, "RPBE": null, "ωB97M-V": 3.0}, "spread_in_decades": 1.9}, {"celsius": 700, "log10_per_second": {"r²SCAN+rVV10": 5.7, "HSE06-D3(BJ)": 5.4, "rev-vdW-DF2": 5.9, "RPBE": null, "ωB97M-V": 4.4}, "spread_in_decades": 1.5}]}, {"of": "Backwards from the path's end over the saddle. The molecule can desorb instead, so this doesn't rank gases by how readily they react.", "rates": [{"celsius": 400, "log10_per_second": {"r²SCAN+rVV10": 0.1, "HSE06-D3(BJ)": 0.0, "rev-vdW-DF2": null, "RPBE": null, "ωB97M-V": -1.8}}, {"celsius": 550, "log10_per_second": {"r²SCAN+rVV10": null, "HSE06-D3(BJ)": 1.7, "rev-vdW-DF2": null, "RPBE": null, "ωB97M-V": 0.2}}]}]}, "states": {"about": "All of these are r²SCAN+rVV10's, unless a key names another method. An atom's number is its place in the cell, and a bonded neighbour is any atom within about 1.3 times the sum of the covalent radii, which at a saddle can be a mere contact. Energies count from the surface before the step, with any arriving gas far away. An imaginary wavenumber is from DFT's curvature along a direction that the optimiser's model gave, so its size is a lower limit. Stiff vibrations are the harmonic ones above 1300 cm⁻¹, of the atoms around the reacting bonds alone. A slab's gap and edges are those of the whole thin slab at its k-points, surface states and underside included, so they aren't the material's own. Those points omit Γ, so they can overstate even the slab's gap, and serve only to compare states. Where a molecule has no bound empty level, its LUMO is a state of its box. The dipole is the whole cell's, and is positive where its positive end is on top.", "in_order": [{"state": "the surface before the step", "is": "a minimum", "lengths_Å": {"Ga8–C74": 1.97}, "stiff_vibrations_per_cm": [1443, 1444, 1922, 3024, 3110, 3116], "bonded_neighbours_Å": {"Ga8": "C74 1.97, Sb5 2.65, Sb20 2.67, Sb4 2.75", "C74": "H75 1.09, H77 1.09, H76 1.09, Ga8 1.97"}, "bader_charges_e": {"Ga8": 0.69, "C74": -0.39}, "gap_eV": {"r²SCAN+rVV10": 1.37, "HSE06-D3(BJ)": 1.73}, "band_edges_from_the_vacuum_eV": {"r²SCAN+rVV10": {"highest_filled": -4.99, "lowest_empty": -3.62}, "HSE06-D3(BJ)": {"highest_filled": -5.14, "lowest_empty": -3.41}}, "dipole_e_Å": 0.08}, {"state": "the arriving gas", "is": "a molecule of PH₃", "lengths_Å": {"P78–H79": 1.42}, "stiff_vibrations_per_cm": [2395, 2403, 2405], "bonded_neighbours_Å": {"P78": "H79 1.42, H80 1.42, H81 1.42", "H79": "P78 1.42"}, "bader_charges_e": {"P78": 1.52, "H79": -0.51}, "homo_lumo_gap_eV": {"r²SCAN+rVV10": 6.77, "HSE06-D3(BJ)": 6.92}}, {"state": "the path's start", "is": "a minimum", "energy_eV": -0.86, "lengths_Å": {"H79–C74": 3.54, "P78–H79": 1.41, "Ga8–C74": 1.98, "P78–Ga8": 4.95}, "bonded_neighbours_Å": {"Ga8": "C74 1.98, Sb5 2.65, Sb20 2.67, Sb4 2.73", "C74": "H77 1.09, H75 1.09, H76 1.09, Ga8 1.98", "P78": "H81 1.41, H80 1.41, H79 1.41, Ga7 2.47", "H79": "P78 1.41"}, "bader_charges_e": {"Ga8": 0.68, "C74": -0.39, "P78": 1.58, "H79": -0.48, "sum over the atoms from the gas": 0.12}, "gap_eV": {"r²SCAN+rVV10": 1.41, "HSE06-D3(BJ)": 1.77}, "dipole_e_Å": 0.45, "other_bonds_since_the_reactants": "Ga7–P78 formed"}, {"state": "the saddle", "is": "a saddle", "energy_eV": 0.39, "lengths_Å": {"H79–C74": 1.42, "P78–H79": 1.78, "Ga8–C74": 2.19, "P78–Ga8": 3.79}, "angles_deg": {"P78–H79–C74": 159, "Ga8–C74–H79": 78}, "imaginary_wavenumber_per_cm": 1247, "bonded_neighbours_Å": {"Ga8": "C74 2.19, Sb20 2.64, Sb5 2.66, Sb4 2.67", "C74": "H76 1.09, H75 1.10, H77 1.10, Ga8 2.19", "P78": "H80 1.42, H81 1.42, H79 1.78, Ga7 2.39", "H79": "P78 1.78"}, "bader_charges_e": {"Ga8": 0.58, "C74": -0.45, "P78": 0.8, "H79": 0.21}, "gap_eV": {"r²SCAN+rVV10": 1.43, "HSE06-D3(BJ)": 1.79}, "dipole_e_Å": 0.32, "other_bonds_since_the_reactants": "Ga7–P78 formed"}, {"state": "the path's end", "is": "a minimum", "energy_eV": -0.96, "lengths_Å": {"H79–C74": 1.09, "P78–H79": 3.25, "Ga8–C74": 3.22, "P78–Ga8": 5.31}, "bonded_neighbours_Å": {"Ga8": "Sb5 2.59, Sb20 2.60, Sb4 2.64", "C74": "H76 1.09, H75 1.09, H79 1.09, H77 1.09", "P78": "H81 1.42, H80 1.43, Ga7 2.35", "H79": "C74 1.09"}, "bader_charges_e": {"Ga8": 0.38, "C74": -0.02, "P78": 0.72, "H79": -0.01}, "gap_eV": {"r²SCAN+rVV10": 1.39, "HSE06-D3(BJ)": 1.74}, "dipole_e_Å": 0.07, "other_bonds_since_the_reactants": "Ga7–P78 formed"}, {"state": "the surface after the step", "is": "a minimum", "lengths_Å": {"P78–Ga8": 5.33}, "stiff_vibrations_per_cm": [1927, 2352, 2377], "bonded_neighbours_Å": {"Ga8": "Sb5 2.59, Sb20 2.60, Sb4 2.64", "P78": "H81 1.42, H80 1.42, Ga7 2.35"}, "bader_charges_e": {"Ga8": 0.35, "P78": 0.72}, "gap_eV": {"r²SCAN+rVV10": 1.36, "HSE06-D3(BJ)": 1.72}, "band_edges_from_the_vacuum_eV": {"r²SCAN+rVV10": {"highest_filled": -5.08, "lowest_empty": -3.72}, "HSE06-D3(BJ)": {"highest_filled": -5.24, "lowest_empty": -3.52}}, "dipole_e_Å": -0.01, "other_bonds_since_the_reactants": "Ga7–P78 formed"}, {"state": "the leaving gas", "is": "a molecule of CH₄", "lengths_Å": {"H79–C74": 1.09}, "bonded_neighbours_Å": {"C74": "H77 1.09, H75 1.09, H76 1.09, H79 1.09", "H79": "C74 1.09"}, "bader_charges_e": {"C74": 0.02, "H79": -0.01}, "homo_lumo_gap_eV": {"r²SCAN+rVV10": 9.74, "HSE06-D3(BJ)": 10.18}}]}, "structures": {"about": "Positions in Å of the reacting groups and the atoms that hold them, with the vacuum along +z. The slab is periodic in its plane, so two bonded atoms may be printed a cell apart. The minima and saddles are r²SCAN+rVV10's.", "the path's start": "Sb4 2.22 4.60 15.86; Sb5 6.46 4.24 16.31; Ga7 -0.15 5.79 15.74; Ga8 4.53 6.04 16.15; Sb20 4.34 7.50 13.92; C74 4.29 7.10 17.80; H75 3.47 7.81 17.70; H76 4.09 6.43 18.64; H77 5.20 7.67 18.02; P78 -0.01 7.11 17.83; H79 0.92 8.17 17.95; H80 0.31 6.35 18.97; H81 -1.19 7.74 18.27", "the saddle": "Sb4 2.13 4.46 15.73; Sb5 6.42 4.30 16.34; Ga7 -0.11 5.93 15.92; Ga8 4.35 5.93 15.96; Sb20 4.30 7.55 13.88; C74 4.26 7.21 17.74; H75 3.96 8.26 17.87; H76 4.28 6.69 18.70; H77 5.32 7.32 17.42; P78 1.13 6.95 17.69; H79 2.89 7.01 17.44; H80 1.02 5.98 18.72; H81 0.58 8.05 18.38", "the path's end": "Sb4 2.09 4.60 15.85; Sb5 6.52 4.23 16.31; Ga7 -0.22 6.03 16.12; Ga8 4.49 5.66 15.54; Sb20 4.32 7.60 13.82; C74 4.24 7.34 18.28; H75 4.14 8.16 18.99; H76 4.32 6.40 18.81; H77 5.13 7.52 17.68; P78 0.12 7.29 18.07; H79 3.35 7.34 17.64; H80 0.12 6.12 18.88; H81 -1.27 7.51 18.27"}, "run_times": ["relaxations with the learned potential PET-MAD and D3(BJ) (77 atoms): 32 s on 8 vCPUs (AMD EPYC).", "search for the step's paths with the learned potential PET-MAD and D3(BJ) (81 atoms): 1,145 s on 16 vCPUs (AMD EPYC).", "r²SCAN+rVV10 relaxation in our DFT code, with the learned potential PET-MAD choosing the steps, 4 runs (76 to 81 atoms): 81 to 128 s each on 16 vCPUs (AMD EPYC, Intel Xeon).", "r²SCAN+rVV10 single point in our DFT code, with a search for lower electronic states, 7 runs (76 to 81 atoms): 153 to 459 s each on 16 vCPUs (AMD EPYC, Intel Xeon).", "r²SCAN+rVV10 relaxation of a molecule in our DFT code, with the learned potential PET-MAD choosing the steps, 3 runs (4 to 5 atoms): 12 to 22 s each on 8 vCPUs (AMD EPYC).", "r²SCAN+rVV10 single point of a molecule in our DFT code, with a search for lower electronic states, 2 runs (4 to 5 atoms): 14 to 16 s each on 8 vCPUs (AMD EPYC).", "r²SCAN+rVV10 search for saddles and their ends in our DFT code, with the learned potential PET-MAD choosing the steps (81 atoms): 967 s on 16 vCPUs (AMD EPYC).", "rev-vdW-DF2 single point of a molecule in our DFT code, with a search for lower electronic states, 2 runs (4 to 5 atoms): 9 to 28 s each on 8 vCPUs (AMD EPYC).", "RPBE single point of a molecule in our DFT code, with a search for lower electronic states, 2 runs (4 to 5 atoms): 6 to 17 s each on 8 vCPUs (AMD EPYC).", "HSE06-D3(BJ) single point of a molecule in our DFT code, with a search for lower electronic states, 2 runs (4 to 5 atoms): 10 to 13 s each on 8 vCPUs (AMD EPYC, AMD EPYC 9755).", "ωB97M-V single point of a molecule in our DFT code, with a search for lower electronic states, 2 runs (4 to 5 atoms): 29 to 63 s each on 8 vCPUs (AMD EPYC).", "rev-vdW-DF2 single point in our DFT code, with a search for lower electronic states (77 atoms): 145 s on 16 vCPUs (AMD EPYC).", "RPBE single point in our DFT code, with a search for lower electronic states (77 atoms): 186 s on 16 vCPUs (Intel Xeon).", "HSE06-D3(BJ) single point in our DFT code, with a search for lower electronic states (77 atoms): 2,090 s on 16 vCPUs (Intel Xeon).", "ωB97M-V single point in our DFT code, with a search for lower electronic states (77 atoms): 84 s on one H100.", "rev-vdW-DF2 single points on 4 structures in our DFT code, with a search for lower electronic states (81 atoms): 791 s on 16 vCPUs (AMD EPYC 9755).", "RPBE single points on 4 structures in our DFT code, with a search for lower electronic states (81 atoms): 981 s on 16 vCPUs (Intel Xeon).", "HSE06-D3(BJ) single points on 4 structures in our DFT code, with a search for lower electronic states (81 atoms): 158 s on one H100.", "ωB97M-V single points on 4 structures in our DFT code, with a search for lower electronic states (81 atoms): 327 s on one H100.", "r²SCAN+rVV10 force constants by finite differences in our DFT code, 5 runs (76 to 81 atoms): 710 to 2,373 s each on 16 vCPUs (AMD EPYC, Intel Xeon 6975P-C).", "r²SCAN+rVV10 force constants by finite differences in our DFT code, 2 runs (4 to 5 atoms): 36 to 141 s each on 8 vCPUs (AMD EPYC)."]}